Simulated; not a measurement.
{"subject": "A step of wet etching: the Si–Sb bond of SiF₃–SbH₂, attacked in water by HF, with 3 further water molecules", "context": "The cluster is a free molecule that stands for one site of antimony-doped silicon, with no lattice to hold it. The etchant is met in dilute HF. Clusters and etchants are crossed systematically, so this needn't be a workable etch, and one step's rate isn't a film's etch rate.", "cluster_smiles": "F[Si:1](F)(F)[SbH2:2]", "etchant_smiles": "[FH:3]", "numbered_atoms": "1 is the centre, 2 leaves it, and 3 or an atom like it attacks. Protons on N, O, S and halogens are free to move, so the names are of the starting forms.", "total_charge": 0, "method": {"search": "A learned potential (OrbMol-v2), with a correction for the solvent that we fitted to DFT, searched at random for the complexes, intermediates and saddles, with protons passing directly or by way of the other molecules. It kept only paths on which the named etchant breaks the named bond, though a water may bind the centre too, and which leave the cluster's other bonds whole. So an attack by another of the molecules, on another bond or on a capping group may be faster. Most of that search ran on a quicker network that we taught to copy the potential, which then refined the lowest. All structures are closed shells, so no path by way of radicals, or of the solid's own electrons and holes, was searched.", "structures_and_vibrations": "B3LYP-D4 in PySCF, in a C-PCM continuum of water with SMD's radii (but at least 2 Å for metals), then converged the lowest candidates, followed each saddle downhill to both its ends by relaxations in short steps, and gave the vibrations, by differences of its forces. Its basis is def2-SVP on H to F, and def2-TZVP on heavier atoms without the main groups' f functions, with diffuse functions on N, chalcogens and halogens. Every structure, vibration and energy here is from DFT or beyond. ", "energies": "Final energies are single points by PySCF, in the def2-TZVPD basis with density fitting, in SMD's continuum of water at 25 °C, with SMD18's radii for Br and I and at least 2 Å for each metal. Elements past Kr have def2's scalar-relativistic core potentials, and there is no other relativity, no spin–orbit coupling and no counterpoise correction. The second continuum is C-PCM, with 1.2 times the van der Waals radii (1.32 Å for H, and at least 2.4 Å for metals) and no surface tensions. The values in a vacuum are on the same structures. There most ions with two or more negative charges don't bind their last electrons, which only the basis holds in. CCSD(T) is a composite estimate of its basis limit in a vacuum, with ωB97M-V's solvation energy added: Hartree–Fock in quadruple zeta, MP2's correlation extrapolated from triple and quadruple zeta (both by PySCF), and Psi4's DLPNO-CCSD(T) less its local MP2 in triple zeta, with its normal cut-offs, but for a tight one on pairs and looser ones on triples. The bases are jun-cc-pV(n+d)Z for H, B to F and Al to Cl, cc-pwCVnZ for the d block, and aug-cc-pwCVnZ less its highest diffuse shell for the heavier p block, with core potentials from Cu on. The d block's outer cores and the heavier p block's d shells are correlated, and other cores are frozen. On 14 small reactions of ours, the local approximation was 0.014 eV (0.6% of their mean size) from canonical CCSD(T) on average, and at most 0.04 eV (3%), and bound every complex a little too weakly.", "charges_and_bond_orders": "Charges, Wiberg's bond orders (both in intrinsic atomic orbitals) and frontier levels are ωB97M-V's in SMD. Atoms are numbered by their lines in that point's own structure, and angles are in degrees.", "free_energies": "A free energy adds to each method's energy the zero-point and thermal terms of a rigid rotor and harmonic oscillator, with Grimme's free-rotor entropy for soft modes, at 1 mol/L. Each state is the lowest arrangement that was found for it, with no symmetry number or entropy of conformers, so values are for one bond. Changes of conformer and of hydrogen bonds, the moves of protons away from an intermediate's centre or within the reactants' and products' complexes, and a metal's uptake of water are all taken to be fast.", "barriers_and_rates": "The barrier is the largest rise in free energy along the path, from the separate reactants, their complex, or any intermediate that is reached before that rise's top. B3LYP-D4, with estimated thermal terms, judges which minima off the path are so reached. But where such a minimum seemed deep enough to raise the barrier, and its way in lay within about 30 kJ/mol of that top, ωB97M-V at 25 °C settles it for all methods. Every method's barrier is along the path that is lowest by ωB97M-V, which needn't be its own lowest. Rates are Eyring's, with no tunnelling or recrossing. The continuum is that of pure water at 25 °C at every temperature, which is a rough stand-in for a hot or concentrated bath, and its own entropy is counted in the energy. Bringing molecules together costs a gas's entropy here, so a barrier from the separate reactants probably grows too fast with temperature, by roughly 15 kJ/mol in 100 K, and these rates give no reliable activation energy."}, "known_errors": "These calculations missed their check against measurements, in every method. On 31 measured rates of molecules in water, ωB97M-V's barriers are 13 kJ/mol (17%) off on average, which is over a hundredfold in rate. It orders 49 of 53 clearly different pairs of molecules' rates rightly, but its differences are about as far off as the measured ones are large. Against 19 etch rates of Si, Ge and their compounds, each taken as one site's barrier, it's 27 kJ/mol (30%) off, and orders only 16 of 21 clear pairs rightly, so it doesn't predict selectivities. Its 22 activation energies are 30 kJ/mol (51%) too low on average. No molecule tested an oxidation, fluoride's attack on Si, or any bond of Si or Ge but Si–O, and nothing tested HfO₂, ZrO₂, a low-k film or any III–V compound but AlN. In our own tests, three new searches in place of the one, with an earlier and less thorough way of following them up, moved 102 barriers by 4 kJ/mol (6%) on average, 13 of them by over 10, and by at most 26. Converging and vibrating the structures again in a triple-zeta basis on every atom moved 21 smaller cases' barriers by 1.2 kJ/mol (1.4%) on average, and by at most 4. The forces leave out the grid's response. Adding it, on a finer grid, moved 34 structures' free energies by 0.3 kJ/mol on average (0.4% of a typical barrier), and by at most 3.", "separate_reactants": {"about": "The zero of every level is the cluster alone at 1 mol/L, and the etchant together with its waters at 1 mol/L, each in the continuum.", "cluster": {"centre": "Si2", "centre's_charge": 1.63, "centre's_neighbours": [{"atoms": "Si2–Sb5", "group": "SbH₂, which leaves", "length_ang": 2.571, "bond_order": 0.98, "charge": 0.29}, {"atoms": "Si2–F1", "group": "F", "length_ang": 1.61, "bond_order": 0.63, "charge": -0.58, "hydrogen_bonds_accepted": 0, "angle_from_the_leaving_atom": 114}, {"atoms": "Si2–F3", "group": "F", "length_ang": 1.61, "bond_order": 0.63, "charge": -0.58, "hydrogen_bonds_accepted": 0, "angle_from_the_leaving_atom": 117}, {"atoms": "Si2–F4", "group": "F", "length_ang": 1.61, "bond_order": 0.63, "charge": -0.58, "hydrogen_bonds_accepted": 0, "angle_from_the_leaving_atom": 113}], "highest_filled_eV": -9.623, "lowest_empty_eV": 0.764}, "etchant_with_its_waters": {"molecules": "HF + 3 H₂O", "highest_filled_eV": -11.694}}, "mechanism": "associative: the centre takes a new group, and the bond breaks afterwards", "lowest_path_found": [{"point": "the reactants' complex", "molecules": "SbSiH₂F₃ + HF + 3 H₂O", "free_energy_at_25_C_kJ_per_mol": {"ωB97M-V": 32.2, "PBE0-D3(BJ)": 32.7, "r²SCAN-D4": 29.9, "LC-ωPBE-D3(BJ)": 31.7, "CCSD(T)": 36.5, "ωB97M-V in C-PCM": 40.2}, "energy_without_thermal_terms_by_ωB97M-V_kJ_per_mol": -19.1, "centre": "Si2", "centre's_charge": 1.62, "centre's_neighbours": [{"atoms": "Si2–Sb5", "group": "SbH₂, which leaves", "length_ang": 2.578, "bond_order": 0.97, "charge": 0.27}, {"atoms": "Si2–F1", "group": "F", "length_ang": 1.615, "bond_order": 0.63, "charge": -0.59, "hydrogen_bonds_accepted": 0, "angle_from_the_leaving_atom": 112}, {"atoms": "Si2–F3", "group": "F", "length_ang": 1.609, "bond_order": 0.63, "charge": -0.58, "hydrogen_bonds_accepted": 0, "angle_from_the_leaving_atom": 115}, {"atoms": "Si2–F4", "group": "F", "length_ang": 1.609, "bond_order": 0.64, "charge": -0.58, "hydrogen_bonds_accepted": 0, "angle_from_the_leaving_atom": 117}]}, {"point": "saddle 1", "what": "Between the two ends of its descents, Si2–F6 forms and H12 moves from F6 to O9.", "unstable_mode_per_cm": "160i", "that_mode_mostly_changes": ["F6–H12", "Si2–F6", "O9–H12"], "free_energy_at_25_C_kJ_per_mol": {"ωB97M-V": 35.4, "PBE0-D3(BJ)": 37.0, "r²SCAN-D4": 32.0, "LC-ωPBE-D3(BJ)": 34.6, "CCSD(T)": 44.0, "ωB97M-V in C-PCM": 40.5}, "energy_without_thermal_terms_by_ωB97M-V_kJ_per_mol": -12.0, "centre": "Si2", "centre's_charge": 1.61, "centre's_neighbours": [{"atoms": "Si2–Sb5", "group": "SbH₂, which leaves", "length_ang": 2.572, "bond_order": 0.97, "charge": 0.25}, {"atoms": "Si2–F1", "group": "F", "length_ang": 1.634, "bond_order": 0.59, "charge": -0.6, "hydrogen_bonds_accepted": 0, "angle_from_the_leaving_atom": 106}, {"atoms": "Si2–F3", "group": "F", "length_ang": 1.621, "bond_order": 0.61, "charge": -0.58, "hydrogen_bonds_accepted": 1, "angle_from_the_leaving_atom": 119}, {"atoms": "Si2–F4", "group": "F", "length_ang": 1.612, "bond_order": 0.63, "charge": -0.58, "hydrogen_bonds_accepted": 0, "angle_from_the_leaving_atom": 122}, {"atoms": "Si2–F6", "group": "F", "length_ang": 2.411, "bond_order": 0.14, "charge": -0.62, "hydrogen_bonds_accepted": 1, "angle_from_the_leaving_atom": 78}], "other_changing_bonds": [{"atoms": "F6–H12", "length_ang": 1.169, "bond_order": 0.38}, {"atoms": "O9–H12", "length_ang": 1.18, "bond_order": 0.45}]}, {"point": "intermediate 1", "what": "an adduct", "molecules": "SbSiH₂F₄⁻ + H₃O⁺ + 2 H₂O", "free_energy_at_25_C_kJ_per_mol": {"ωB97M-V": 10.3, "PBE0-D3(BJ)": 11.7, "r²SCAN-D4": 6.1, "LC-ωPBE-D3(BJ)": 8.7, "CCSD(T)": 17.1, "ωB97M-V in C-PCM": 20.2}, "energy_without_thermal_terms_by_ωB97M-V_kJ_per_mol": -47.7, "centre": "Si2", "centre's_charge": 1.67, "centre's_neighbours": [{"atoms": "Si2–Sb5", "group": "SbH₂, which leaves", "length_ang": 2.596, "bond_order": 0.91, "charge": 0.1}, {"atoms": "Si2–F1", "group": "F", "length_ang": 1.694, "bond_order": 0.52, "charge": -0.65, "hydrogen_bonds_accepted": 0, "angle_from_the_leaving_atom": 92}, {"atoms": "Si2–F3", "group": "F", "length_ang": 1.656, "bond_order": 0.57, "charge": -0.59, "hydrogen_bonds_accepted": 1, "angle_from_the_leaving_atom": 121}, {"atoms": "Si2–F4", "group": "F", "length_ang": 1.64, "bond_order": 0.6, "charge": -0.6, "hydrogen_bonds_accepted": 0, "angle_from_the_leaving_atom": 128}, {"atoms": "Si2–F6", "group": "F", "length_ang": 1.76, "bond_order": 0.44, "charge": -0.61, "hydrogen_bonds_accepted": 1, "angle_from_the_leaving_atom": 89}]}, {"point": "saddle 2", "what": "Between the two ends of its descents, Si2–O8 forms.", "unstable_mode_per_cm": "71i", "that_mode_mostly_changes": ["Si2–O8"], "free_energy_at_25_C_kJ_per_mol": {"ωB97M-V": 48.9, "PBE0-D3(BJ)": 56.6, "r²SCAN-D4": 45.0, "LC-ωPBE-D3(BJ)": 50.7, "CCSD(T)": 59.9, "ωB97M-V in C-PCM": 64.4}, "energy_without_thermal_terms_by_ωB97M-V_kJ_per_mol": -10.9, "centre": "Si2", "centre's_charge": 1.66, "centre's_neighbours": [{"atoms": "Si2–Sb5", "group": "SbH₂, which leaves", "length_ang": 2.627, "bond_order": 0.89, "charge": 0.07}, {"atoms": "Si2–F1", "group": "F", "length_ang": 1.667, "bond_order": 0.54, "charge": -0.6, "hydrogen_bonds_accepted": 1, "angle_from_the_leaving_atom": 103}, {"atoms": "Si2–F3", "group": "F", "length_ang": 1.688, "bond_order": 0.53, "charge": -0.64, "hydrogen_bonds_accepted": 0, "angle_from_the_leaving_atom": 91}, {"atoms": "Si2–F4", "group": "F", "length_ang": 1.65, "bond_order": 0.58, "charge": -0.61, "hydrogen_bonds_accepted": 0, "angle_from_the_leaving_atom": 156}, {"atoms": "Si2–F6", "group": "F", "length_ang": 1.758, "bond_order": 0.45, "charge": -0.6, "hydrogen_bonds_accepted": 1, "angle_from_the_leaving_atom": 89}, {"atoms": "Si2–O8", "group": "OH₂", "length_ang": 2.74, "bond_order": 0.1, "charge": -0.77, "hydrogen_bonds_accepted": 0, "angle_from_the_leaving_atom": 83}]}, {"point": "intermediate 2", "what": "an adduct", "molecules": "SbSiH₄OF₄⁻ + H₃O⁺ + H₂O", "free_energy_at_25_C_kJ_per_mol": {"ωB97M-V": 39.2, "PBE0-D3(BJ)": 47.4, "r²SCAN-D4": 34.1, "LC-ωPBE-D3(BJ)": 39.1, "CCSD(T)": 52.5, "ωB97M-V in C-PCM": 54.3}, "energy_without_thermal_terms_by_ωB97M-V_kJ_per_mol": -25.9, "centre": "Si2", "centre's_charge": 1.69, "centre's_neighbours": [{"atoms": "Si2–Sb5", "group": "SbH₂, which leaves", "length_ang": 2.672, "bond_order": 0.8, "charge": -0.04}, {"atoms": "Si2–F1", "group": "F", "length_ang": 1.719, "bond_order": 0.48, "charge": -0.59, "hydrogen_bonds_accepted": 1, "angle_from_the_leaving_atom": 94}, {"atoms": "Si2–F3", "group": "F", "length_ang": 1.693, "bond_order": 0.51, "charge": -0.64, "hydrogen_bonds_accepted": 0, "angle_from_the_leaving_atom": 89}, {"atoms": "Si2–F4", "group": "F", "length_ang": 1.674, "bond_order": 0.54, "charge": -0.63, "hydrogen_bonds_accepted": 0, "angle_from_the_leaving_atom": 173}, {"atoms": "Si2–F6", "group": "F", "length_ang": 1.725, "bond_order": 0.47, "charge": -0.61, "hydrogen_bonds_accepted": 1, "angle_from_the_leaving_atom": 91}, {"atoms": "Si2–O8", "group": "OH₂", "length_ang": 2.035, "bond_order": 0.32, "charge": -0.68, "hydrogen_bonds_accepted": 0, "angle_from_the_leaving_atom": 90}]}, {"point": "saddle 3", "what": "Between the two ends of its descents, Si2–Sb5 breaks, H12 moves from O9 to Sb5 and H16 moves from O8 to O9.", "unstable_mode_per_cm": "1135i", "that_mode_mostly_changes": ["O9–H12", "Sb5–H12"], "free_energy_at_25_C_kJ_per_mol": {"ωB97M-V": 63.4, "PBE0-D3(BJ)": 66.6, "r²SCAN-D4": 53.4, "LC-ωPBE-D3(BJ)": 56.5, "CCSD(T)": 76.5, "ωB97M-V in C-PCM": 67.9}, "energy_without_thermal_terms_by_ωB97M-V_kJ_per_mol": 12.5, "centre": "Si2", "centre's_charge": 1.8, "centre's_neighbours": [{"atoms": "Si2–Sb5", "group": "SbH₃, which leaves", "length_ang": 2.709, "bond_order": 0.65, "charge": 0.23}, {"atoms": "Si2–F1", "group": "F", "length_ang": 1.666, "bond_order": 0.55, "charge": -0.63, "hydrogen_bonds_accepted": 0, "angle_from_the_leaving_atom": 174}, {"atoms": "Si2–F3", "group": "F", "length_ang": 1.675, "bond_order": 0.53, "charge": -0.63, "hydrogen_bonds_accepted": 0, "angle_from_the_leaving_atom": 89}, {"atoms": "Si2–F4", "group": "F", "length_ang": 1.664, "bond_order": 0.55, "charge": -0.62, "hydrogen_bonds_accepted": 0, "angle_from_the_leaving_atom": 91}, {"atoms": "Si2–F6", "group": "F", "length_ang": 1.698, "bond_order": 0.49, "charge": -0.61, "hydrogen_bonds_accepted": 1, "angle_from_the_leaving_atom": 87}, {"atoms": "Si2–O7", "group": "OH₂", "length_ang": 1.988, "bond_order": 0.33, "charge": -0.68, "hydrogen_bonds_accepted": 0, "angle_from_the_leaving_atom": 86}], "other_changing_bonds": [{"atoms": "Sb5–H12", "length_ang": 1.92, "bond_order": 0.61}, {"atoms": "O9–H12", "length_ang": 1.306, "bond_order": 0.33}]}, {"point": "the products' complex", "molecules": "SiH₂OF₄ + SbH₃ + 2 H₂O", "free_energy_at_25_C_kJ_per_mol": {"ωB97M-V": -71.4, "PBE0-D3(BJ)": -56.2, "r²SCAN-D4": -73.7, "LC-ωPBE-D3(BJ)": -69.8, "CCSD(T)": -69.4, "ωB97M-V in C-PCM": -61.5}, "energy_without_thermal_terms_by_ωB97M-V_kJ_per_mol": -119.0, "centre": "Si2", "centre's_charge": 2.08, "centre's_neighbours": [{"atoms": "Si2–Sb5", "group": "SbH₃, which leaves", "length_ang": 4.397, "bond_order": 0, "charge": 0.34}, {"atoms": "Si2–F1", "group": "F", "length_ang": 1.669, "bond_order": 0.54, "charge": -0.64, "hydrogen_bonds_accepted": 0}, {"atoms": "Si2–F3", "group": "F", "length_ang": 1.626, "bond_order": 0.61, "charge": -0.6, "hydrogen_bonds_accepted": 0}, {"atoms": "Si2–F4", "group": "F", "length_ang": 1.669, "bond_order": 0.54, "charge": -0.64, "hydrogen_bonds_accepted": 0}, {"atoms": "Si2–F6", "group": "F", "length_ang": 1.626, "bond_order": 0.61, "charge": -0.6, "hydrogen_bonds_accepted": 0}, {"atoms": "Si2–O7", "group": "OH₂", "length_ang": 1.714, "bond_order": 0.57, "charge": -0.73, "hydrogen_bonds_accepted": 0}]}], "barrier": {"at_25_C_kJ_per_mol": {"ωB97M-V": 63.4, "PBE0-D3(BJ)": 66.6, "r²SCAN-D4": 53.4, "LC-ωPBE-D3(BJ)": 56.5, "CCSD(T)": 76.5, "ωB97M-V in C-PCM": 67.9}, "range_over_the_methods_kJ_per_mol": 23.1, "that_range_as_percent_of_ωB97M-V's_barrier": 36, "by_ωB97M-V_it_runs": "from the separate reactants to saddle 3", "its_parts_by_ωB97M-V_kJ_per_mol": {"energy_in_a_vacuum": 74.3, "the_continuum": -61.8, "zero_point_energy": -2.2, "thermal_enthalpy": -0.2, "minus_T_times_entropy": 53.3}, "the_same_rise_by_the_structures'_B3LYP-D4_kJ_per_mol": 80.7}, "rates": [{"celsius": 25, "barrier_by_ωB97M-V_kJ_per_mol": 63.4, "log10_of_the_rate_per_second_with_1_mol_per_L_of_etchant": {"ωB97M-V": 1.7, "PBE0-D3(BJ)": 1.1, "r²SCAN-D4": 3.4, "LC-ωPBE-D3(BJ)": 2.9, "CCSD(T)": -0.6, "ωB97M-V in C-PCM": 0.9}, "log10_of_the_dilute_rate_constant_from_the_separate_reactants_by_ωB97M-V_L_per_mol_s": 1.7}, {"celsius": 80, "barrier_by_ωB97M-V_kJ_per_mol": 73.4, "log10_of_the_rate_per_second_with_1_mol_per_L_of_etchant": {"ωB97M-V": 2.0, "PBE0-D3(BJ)": 1.5, "r²SCAN-D4": 3.5, "LC-ωPBE-D3(BJ)": 3.0, "CCSD(T)": 0.1, "ωB97M-V in C-PCM": 1.3}}], "another_path": {"mechanism": "associative: the centre takes a new group, and the bond breaks afterwards", "points": ["the reactants' complex", "saddle 1", "intermediate 1", {"point": "saddle 4", "what": "Between the two ends of its descents, Si2–O7 forms, Si2–Sb5 breaks, H17 moves from O9 to Sb5 and H18 moves from O8 to O9.", "unstable_mode_per_cm": "1110i", "that_mode_mostly_changes": ["O9–H17", "Sb5–H17"], "free_energy_at_25_C_kJ_per_mol": {"ωB97M-V": 66.3, "PBE0-D3(BJ)": 69.0, "r²SCAN-D4": 55.6, "LC-ωPBE-D3(BJ)": 60.0, "CCSD(T)": 79.3, "ωB97M-V in C-PCM": 72.3}, "energy_without_thermal_terms_by_ωB97M-V_kJ_per_mol": 15.4, "centre": "Si2", "centre's_charge": 1.81, "centre's_neighbours": [{"atoms": "Si2–Sb5", "group": "SbH₃, which leaves", "length_ang": 2.711, "bond_order": 0.64, "charge": 0.23}, {"atoms": "Si2–F1", "group": "F", "length_ang": 1.665, "bond_order": 0.55, "charge": -0.63, "hydrogen_bonds_accepted": 0, "angle_from_the_leaving_atom": 173}, {"atoms": "Si2–F3", "group": "F", "length_ang": 1.66, "bond_order": 0.55, "charge": -0.62, "hydrogen_bonds_accepted": 0, "angle_from_the_leaving_atom": 92}, {"atoms": "Si2–F4", "group": "F", "length_ang": 1.674, "bond_order": 0.53, "charge": -0.63, "hydrogen_bonds_accepted": 0, "angle_from_the_leaving_atom": 87}, {"atoms": "Si2–F6", "group": "F", "length_ang": 1.673, "bond_order": 0.53, "charge": -0.63, "hydrogen_bonds_accepted": 0, "angle_from_the_leaving_atom": 87}, {"atoms": "Si2–O7", "group": "OH₂", "length_ang": 2.064, "bond_order": 0.29, "charge": -0.67, "hydrogen_bonds_accepted": 1, "angle_from_the_leaving_atom": 87}], "other_changing_bonds": [{"atoms": "Sb5–H17", "length_ang": 1.914, "bond_order": 0.61}, {"atoms": "O9–H17", "length_ang": 1.313, "bond_order": 0.33}]}, "the products' complex"], "barrier_at_25_C_kJ_per_mol": {"ωB97M-V": 66.3, "PBE0-D3(BJ)": 69.0, "r²SCAN-D4": 55.6, "LC-ωPBE-D3(BJ)": 60.0, "CCSD(T)": 79.3, "ωB97M-V in C-PCM": 72.3}}, "net_reaction": {"about": "That bond's reaction with the neutral reagent, between separate molecules in the continuum with no explicit water, each at 1 mol/L but for water, which is pure. Against eight measured equilibria, ωB97M-V's net reactions are 28 kJ/mol (109%) too favourable for the four in which HF replaces a borate's OH, and 6 (47%) off on average for the rest. Against the NBS tables (Wagman et al., J. Phys. Chem. Ref. Data 11, Suppl. 2, 1982), ωB97M-V in SMD hydrates a lone HF 14 kJ/mol (43%) too weakly, and a water 4 kJ/mol (16%) too strongly, which by itself makes the side with HF too high.", "smiles": "F + F[Si](F)(F)[SbH2] >> F[Si](F)(F)F + [SbH3]", "free_energy_at_25_C_kJ_per_mol": {"ωB97M-V": -95.0, "PBE0-D3(BJ)": -81.8, "r²SCAN-D4": -100.6, "LC-ωPBE-D3(BJ)": -86.8, "CCSD(T)": -99.7, "ωB97M-V in C-PCM": -104.3}, "energy_without_thermal_terms_by_ωB97M-V_kJ_per_mol": -87.4}, "other_saddles_or_held_points": {"about": "These are the structures' own B3LYP-D4 energies, with no thermal terms, above the reactants' complex. None is on the paths above.", "list": [{"between": ["the reactants' complex", "intermediate 2"], "is_a_saddle": true, "energy_kJ_per_mol": 32.8, "changing_bonds_ang": ["Si–F 2.28", "Si–O 1.99", "F–H 1.08", "O–H 1.28"]}, {"between": ["the products' complex", "an adduct"], "is_a_saddle": true, "energy_kJ_per_mol": 47.4, "changing_bonds_ang": ["Si–Sb 2.62", "Si–O 3.03"]}, {"between": ["intermediate 2", "an adduct"], "is_a_saddle": true, "energy_kJ_per_mol": 50.6, "changing_bonds_ang": ["Sb–H 1.91", "O–H 1.32"]}]}, "starts_in_the_search": 8889, "series": ["SiF₃ bound to a dopant, in which what changes is the group that leaves", "SiF₃–SbH₂ with each etchant"], "structures_ang": {"the separate cluster": ["F -0.429 0.576 -2.085", "Si 0.267 -0.113 -0.807", "F -0.232 -1.643 -0.877", "F 1.824 -0.198 -1.206", "Sb -0.158 1.145 1.396", "H -1.738 0.472 1.376", "H 0.466 -0.238 2.202"], "the reactants' complex": ["F -4.006 0.804 0.425", "Si -2.397 0.941 0.382", "F -2.149 1.658 -1.037", "F -2.098 2.079 1.479", "Sb -1.231 -1.338 0.685", "F 0.560 1.678 0.076", "O 0.663 0.239 -2.313", "O 2.151 0.212 1.123", "O 2.402 -1.432 -0.969", "H -2.644 -1.862 1.514", "H -0.560 -0.744 2.148", "H 2.297 -0.481 0.414", "H 0.523 0.832 -1.547", "H -0.199 -0.183 -2.455", "H 1.237 1.067 0.562", "H 1.713 -0.254 1.854", "H 1.977 -2.289 -0.809", "H 1.762 -0.929 -1.532"], "saddle 1": ["F -2.022 1.834 -2.499", "Si -1.804 0.874 -1.195", "F -1.387 -0.485 -1.973", "F -3.338 0.705 -0.730", "Sb -0.047 2.051 0.270", "F -1.563 -0.652 0.655", "O 1.340 -1.566 -1.786", "O 2.131 -0.431 2.317", "O 0.487 -1.798 0.728", "H -1.245 2.289 1.472", "H -0.424 3.559 -0.465", "H -0.545 -1.226 0.702", "H 0.537 -1.186 -2.184", "H 0.875 -1.729 -0.193", "H 1.929 0.508 2.165", "H 1.957 -0.571 3.261", "H 2.013 -0.874 -1.884", "H 1.106 -1.302 1.338"], "intermediate 1": ["F -1.739 1.967 -2.296", "Si -1.713 0.807 -1.063", "F -1.066 -0.301 -2.110", "F -3.351 0.722 -1.056", "Sb -0.180 2.274 0.432", "F -1.692 -0.442 0.178", "O 1.177 -1.945 -1.641", "O 2.138 -0.284 2.069", "O 0.471 -1.749 0.798", "H -1.152 2.028 1.824", "H -1.001 3.728 0.041", "H -0.383 -1.247 0.677", "H 0.494 -1.362 -2.027", "H 0.843 -1.864 -0.160", "H 1.998 0.647 1.823", "H 2.007 -0.312 3.031", "H 2.025 -1.520 -1.848", "H 1.123 -1.149 1.326"], "saddle 2": ["F 1.348 -0.716 1.323", "Si 0.055 -1.278 0.435", "F -0.569 -2.229 1.683", "F 0.726 -2.620 -0.252", "Sb -1.801 0.537 0.840", "F 0.562 -0.400 -1.002", "O 2.038 1.978 1.338", "O -1.854 -2.383 -1.190", "O 1.093 2.115 -0.937", "H -3.073 -0.592 1.077", "H -2.215 0.728 -0.816", "H -1.405 -2.580 -2.028", "H 2.998 2.128 1.361", "H 1.912 1.023 1.518", "H -2.447 -1.646 -1.403", "H 0.273 2.643 -0.927", "H 0.830 1.156 -1.078", "H 1.527 2.136 0.056"], "intermediate 2": ["F 1.411 -0.913 0.868", "Si -0.050 -1.335 0.067", "F -0.571 -2.300 1.356", "F 0.644 -2.672 -0.664", "Sb -1.420 0.718 1.088", "F 0.375 -0.400 -1.319", "O 2.269 1.537 1.007", "O -1.693 -1.927 -0.977", "O 1.226 2.130 -1.123", "H -2.896 -0.159 1.250", "H -1.947 1.377 -0.413", "H -2.537 -1.642 -0.581", "H 1.995 0.578 1.074", "H 1.849 2.004 1.753", "H -1.757 -2.892 -1.097", "H 0.483 2.748 -1.014", "H 0.818 1.257 -1.338", "H 1.801 1.891 0.064"], "saddle 3": ["F -2.292 1.028 2.258", "Si -1.712 0.232 0.914", "F -2.796 -1.029 1.116", "F -2.642 1.089 -0.167", "Sb -0.553 -1.159 -1.100", "F -0.387 1.290 0.824", "O -0.529 -0.815 2.121", "O 2.096 1.780 -0.341", "O 2.307 -0.134 -2.134", "H -0.540 -2.803 -0.661", "H -1.709 -1.312 -2.340", "H 1.148 -0.657 -1.836", "H -0.989 -1.438 2.711", "H 0.077 -0.293 2.677", "H 1.234 1.595 0.086", "H 2.315 0.640 -1.484", "H 2.222 0.254 -3.023", "H 2.749 1.730 0.375"], "the products' complex": ["F 0.823 0.863 2.315", "Si 1.864 0.678 1.023", "F 2.315 -0.791 1.554", "F 2.806 0.507 -0.344", "Sb -0.857 -2.417 -0.511", "F 2.751 1.949 1.515", "O 0.516 0.897 -0.013", "O -1.907 1.141 0.644", "O 0.521 0.534 -2.513", "H -2.353 -1.567 -0.544", "H -0.631 -2.043 1.149", "H -0.178 1.055 -2.942", "H 0.262 -0.394 -2.647", "H -0.463 1.006 0.320", "H 0.548 0.771 -1.044", "H -2.304 0.253 0.603", "H -2.052 1.443 1.555", "H -1.661 -3.886 -0.118"], "saddle 4": ["F 1.277 -3.221 -0.835", "Si 1.344 -1.761 -0.037", "F 2.809 -2.061 0.683", "F 0.399 -2.333 1.220", "Sb 1.175 0.677 1.135", "F 1.954 -0.982 -1.387", "O -0.480 -1.354 -0.914", "O -2.213 1.070 -1.063", "O -1.238 2.760 0.699", "H 2.669 1.439 0.836", "H 1.443 0.415 2.796", "H -3.102 0.735 -0.867", "H -0.448 -1.452 -1.883", "H -1.172 -1.969 -0.610", "H -1.622 0.299 -0.956", "H -0.899 3.549 0.239", "H -0.201 1.994 0.947", "H -1.695 2.195 -0.002"]}, "run_times": ["search by a learned potential (OrbMol-v2) plus a model of solvation, 2 runs (11 to 18 atoms): 238 to 1,331 s each on 16 vCPUs (AMD EPYC).", "convergence of saddles, with the descents to their ends, by B3LYP-D4 in C-PCM water, in PySCF, 11 runs (18 atoms): 48 to 1,357 s each on 8 vCPUs (AMD EPYC, Intel Xeon).", "relaxation of the lowest candidates by B3LYP-D4 in C-PCM water, in PySCF, 7 runs (18 atoms): 101 to 424 s each on 8 vCPUs (AMD EPYC).", "vibrations by B3LYP-D4 in C-PCM water, in PySCF, 11 runs (18 atoms): 224 to 374 s each on 16 vCPUs (AMD EPYC, Intel Xeon).", "def2-TZVPD single points in PySCF, in four functionals in SMD water, and in ωB97M-V also in C-PCM and a vacuum, 16 runs (2 to 18 atoms): 11 to 648 s each on 4 vCPUs (AMD EPYC, Intel Xeon).", "search by a learned potential (OrbMol-v2) plus a model of solvation, 4 runs (2 to 7 atoms): 11 to 22 s each on 4 vCPUs (AMD EPYC, Intel Xeon).", "relaxation of the lowest candidates by B3LYP-D4 in C-PCM water, in PySCF, 5 runs (2 to 11 atoms): 12 to 117 s each on 4 vCPUs (AMD EPYC, Intel Xeon).", "vibrations by B3LYP-D4 in C-PCM water, in PySCF, 5 runs (2 to 11 atoms): 7 to 113 s each on 4 vCPUs (AMD EPYC)."]}